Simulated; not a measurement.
{"formula": "Hf2Pd2AlSb", "space_group": "I-42d", "property": "point defect", "of": {"defect": "Sb vacancy"}, "method": {"name": "r²SCAN supercell at one k-point, searched from several starting structures in PBEsol, corrected for its size, and set against HSE06's band edges", "program": "VASP 6.6.1, with our DFT code for the band edges and the permittivity, and pydefect 0.10.1 for the correction"}, "notes": ["Charges from +3 to −3 were calculated, in a supercell of 60 atoms whose images lie 11.7 Å apart. There, at one mean-value k-point, away from Γ, VASP relaxed 17 defect structures with PBEsol, and then, with r²SCAN, the best at each charge that the defect held. A relaxation stops, often at its first step in the second functional, once it is predicted to gain under 4 meV more in the first or 8 meV in the second, and that gain is counted. One that runs out of steps may have up to 50 meV left. The size correction (after Kumagai and Oba) uses a static permittivity of 22 to 23 by axis.", "This method has missed carriers that trap themselves on low-spin Co in its oxides, so it may miss one on Pd here, and a level near a band edge may in truth be deeper.", "The remaining notes are on the crystal's structure and ground state.", "In an intermetallic compound, boride, carbide or silicide of a transition metal, the gap in r²SCAN can be too wide as well as too narrow."], "caution": "Some of these results are doubtful; see the notes after them.", "values": {"host_band_gap_eV": 0.69, "stable_charges": [1, 0], "transition_levels": [{"charges": "+1/0", "above_valence_band_eV": 0.42, "below_conduction_band_eV": 0.27}], "formation_energy_with_fermi_level_at_valence_band_top_eV": {"+1": 3.13, "0": 3.55}, "formation_energy_with_fermi_level_in_mid_gap_eV": 3.48, "growth_for_these_energies": {"favours_the_defect": "most", "chemical_potentials_from_elements_at_0_K_eV": {"Sb": -0.86}, "in_equilibrium_with": ["solid HfSb from the Materials Project", "solid HfPd₃ from the Materials Project", "solid HfPdAl (structure by analogy)"]}, "opposite_growth": {"chemical_potentials_from_elements_at_0_K_eV": {"Sb": -0.76}, "in_equilibrium_with": ["solid HfSb from the Materials Project", "solid HfPd₃ from the Materials Project", "solid PdAl from the Materials Project"], "adds_to_formation_energy_eV": 0.1}, "unpaired_electrons": {"+1": 0, "0": 1}}, "structure": {"cell": {"a": 6.245, "c": 12.492}, "sites": [["Hf", "8c", 0, 0, 0.2449], ["Pd", "8d", 0.2425, 0.25, 0.125], ["Al", "4a", 0, 0, 0], ["Sb", "4b", 0, 0, 0.5]], "relaxed_in": "r²SCAN", "starting_structure": "a calculated one from the Open Quantum Materials Database"}, "ground_state": {"method": "r²SCAN", "program": "our DFT code", "energy_above_hull_meV_per_atom": 0, "magnetic_order": "none"}, "notes_on_the_results": {"notes": ["Aligned by the mean electrostatic potential, HSE06's valence-band top lies 0.12 eV below r²SCAN's, and its conduction-band bottom 0.02 eV below r²SCAN's, whose gap is 0.59 eV with the supercell's settings. These values leave out spin–orbit coupling, which narrows the ground state's gap by 0.02 eV. Unless it is said below, a deep level stays put while those edges move, so its depth changes by that edge's shift.", "At a charge of 0 the electron has a wide orbital made of the band's own states, so that electron's energy is counted from the conduction-band bottom, and moves with it from r²SCAN to HSE06.", "At a charge of +1, its 4 nearest Pd (at first 2.73 Å away) move about 0.05 Å inwards, and its 6 nearest Hf (at first 3.12 to 3.19 Å away) move by under 0.05 Å on average. At a charge of 0, with one unpaired electron and 59% of the atoms' spin on six Hf, its 4 nearest Pd (at first 2.73 Å away) move by under 0.05 Å on average, and its 6 nearest Hf (at first 3.12 to 3.19 Å away) move by under 0.05 Å on average.", "The following capture's numbers are only for information, and aren't settled, since a carrier has a wide orbital, which so small a cell confines. At a charge of 0 the defect can capture a hole from the valence-band top, which frees 0.42 eV. The atoms then move, by 1.8 amu^½ Å in mass-weighted distance, and give 0.07 eV to phonons, so the emission peaks at 0.35 eV. They relax too little within the cell for the phonons' energy to be told from noise, but by a classical estimate the band is 0.14 eV wide at half its height at 300 K. As it came, that energy is 14 meV, for a Huang–Rhys factor of 4.8, which is only for information. The two states' parabolas cross 0.46 eV up, which is the classical barrier to capture without light. Any error in HSE06's gap passes into these energies.", "These further numbers aren't settled. A state at a charge of −1 isn't counted, since a carrier is too loosely held for this method to be trusted on its energy. If it is counted, then by r²SCAN's own states, at +1, 0, −1, −2 and −3, (0/−1) lies 0.08 eV below the conduction-band bottom. A carrier in a wide orbital is counted from its band edge there, and moves with it from r²SCAN to HSE06. The energy of so spread an electron depends on the cell. At its one k-point, the perfect crystal's lowest empty level lies 0.16 eV above the conduction-band bottom.", "With the Fermi level at the valence-band top, the formation energy is 5.01 eV at a charge of −2 and 6.03 eV at −3. By these runs those charges are never stable, and in a larger cell the defect may not keep them."], "on_the_method": {"known_error": "This sort of defect wasn't checked systematically, but donors' levels deeper than 0.1 eV were 0.4 eV from measured ones on average, and anion vacancies' 0.6 eV; formation energies were 0.5 eV off for Schottky and Frenkel pairs, nearly all in halides, and a like calculation of neutral oxygen vacancies was 0.8 eV off."}}, "run_times": {"this_property": ["Our DFT code, r²SCAN single point (12 atoms, 36 k-points): 18 s on 4 vCPUs (Intel Xeon).", "Our DFT code, HSE06 single point with band energies (12 atoms, 75 k-points, bands at 5 k-points): 4.8 min on 16 vCPUs (Intel Xeon).", "Our DFT code, r²SCAN single point with band energies (12 atoms, 75 k-points, bands at 4 k-points): 27 s on 4 vCPUs (Intel Xeon).", "Our DFT code, r²SCAN DFPT Γ-point phonons, permittivity and Born charges with their ground state (12 atoms, 147 k-points, further k-points of its own for the field's response): 4.9 min on 16 vCPUs (Intel Xeon).", "pydefect, finite-size charge corrections, 23 runs: 2 to 3 s each on 4 vCPUs, summing to 49 s.", "Its runs, timed or not, include those on the perfect crystal, and any on an element, but not those behind its hull of competing phases."]}}